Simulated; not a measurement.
{"series": "Permittivity and gap: perovskite LaMO₃, as a (001) film at +3% biaxial strain", "what_changes": "M", "about": "These values are gathered from the members' own records, and the series may have further members that aren't given here. A pair of members is compared in the methods that have both. The methods disagree on it if two put it in opposite orders, each by more than any stated margin, and it's otherwise too close to tell if one is within that margin. Signs are counted likewise. A percentage is null where the mean size is within the margin. Agreement between methods doesn't show that they're right.", "quantities": [{"quantity": "1000 over the static permittivity normal to the film", "methods_and_checks": ["DFT in VASP at 0 K, in small ordered cells, from structures that the learned potential PET-MAD proposed. Each functional has its own relaxations. A ferroelectric cell's permittivity is that of one frozen domain. So a dopant or strain that makes it more polar can lower it here, and yet raise it at room temperature, by bringing the Curie point nearer. No such permittivity has a check against measurements. Of the checks against measurements that bear on such cells, r²SCAN+rVV10 passed 2 and missed 1, as the members' records say."], "members": [{"member": "Al", "r²SCAN+rVV10": 42.5, "PBEsol": 41.1, "LDA": 43.2}, {"member": "Lu", "r²SCAN+rVV10": 39.7, "PBEsol": 38.8, "LDA": 41.3}, {"member": "Sc", "r²SCAN+rVV10": 35.5, "PBEsol": 34.3, "LDA": 36.2}], "agreement": {"margin": 0.5, "all methods": {"on_each_member's_sign": {"agree": 3, "disagree": 0}, "on_each_pair's_order": {"agree": 3, "disagree": 0}}, "PBEsol against r²SCAN+rVV10": {"on_each_member's_sign": {"agree": 3, "disagree": 0}, "on_each_pair's_order": {"agree": 3, "disagree": 0}, "mean_difference": -1.17, "mean_absolute_difference_as_percent_of_the_mean_size": 3.0, "mean_absolute_difference_in_changes_between_members_as_percent_of_their_mean_size": 7.1}, "LDA against r²SCAN+rVV10": {"on_each_member's_sign": {"agree": 3, "disagree": 0}, "on_each_pair's_order": {"agree": 3, "disagree": 0}, "mean_difference": 1.0, "mean_absolute_difference_as_percent_of_the_mean_size": 2.5, "mean_absolute_difference_in_changes_between_members_as_percent_of_their_mean_size": 12.9}}}, {"quantity": "1000 over the mean static permittivity", "methods_and_checks": ["DFT in VASP at 0 K, in small ordered cells, from structures that the learned potential PET-MAD proposed. Each functional has its own relaxations. A ferroelectric cell's permittivity is that of one frozen domain. So a dopant or strain that makes it more polar can lower it here, and yet raise it at room temperature, by bringing the Curie point nearer. No such permittivity has a check against measurements. Of the checks against measurements that bear on such cells, r²SCAN+rVV10 passed 2 and missed 1, as the members' records say."], "members": [{"member": "Al", "r²SCAN+rVV10": 31.2, "PBEsol": 30.2, "LDA": 32.7}, {"member": "Lu", "r²SCAN+rVV10": 28.2, "PBEsol": 26.8, "LDA": 28.4}, {"member": "Sc", "r²SCAN+rVV10": 27.2, "PBEsol": 25.4, "LDA": 27.0}], "agreement": {"margin": 0.5, "all methods": {"on_each_member's_sign": {"agree": 3, "disagree": 0}, "on_each_pair's_order": {"agree": 3, "disagree": 0}}, "PBEsol against r²SCAN+rVV10": {"on_each_member's_sign": {"agree": 3, "disagree": 0}, "on_each_pair's_order": {"agree": 3, "disagree": 0}, "mean_difference": -1.4, "mean_absolute_difference_as_percent_of_the_mean_size": 4.8, "mean_absolute_difference_in_changes_between_members_as_percent_of_their_mean_size": 20.0}, "LDA against r²SCAN+rVV10": {"on_each_member's_sign": {"agree": 3, "disagree": 0}, "on_each_pair's_order": {"agree": 3, "disagree": 0}, "mean_difference": 0.5, "mean_absolute_difference_as_percent_of_the_mean_size": 2.2, "mean_absolute_difference_in_changes_between_members_as_percent_of_their_mean_size": 42.5}}}, {"quantity": "the permittivity between fields of ±1 MV/cm normal to the film", "methods_and_checks": ["DFT in VASP at 0 K, in small ordered cells, from structures that the learned potential PET-MAD proposed. Each functional has its own relaxations. For such cells it has no check against measurements."], "members": [{"member": "Al", "r²SCAN+rVV10": 23.5, "PBEsol": 24.3, "LDA": 23.2}, {"member": "Lu", "r²SCAN+rVV10": 25.5, "PBEsol": 26.0, "LDA": 24.1}, {"member": "Sc", "r²SCAN+rVV10": 27.9, "PBEsol": 29.2, "LDA": 27.8}], "agreement": {"margin": 0.8, "all methods": {"on_each_member's_sign": {"agree": 3, "disagree": 0}, "on_each_pair's_order": {"agree": 3, "disagree": 0}}, "PBEsol against r²SCAN+rVV10": {"on_each_member's_sign": {"agree": 3, "disagree": 0}, "on_each_pair's_order": {"agree": 3, "disagree": 0}, "mean_difference": 0.867, "mean_absolute_difference_as_percent_of_the_mean_size": 3.4, "mean_absolute_difference_in_changes_between_members_as_percent_of_their_mean_size": 18.2}, "LDA against r²SCAN+rVV10": {"on_each_member's_sign": {"agree": 3, "disagree": 0}, "on_each_pair's_order": {"agree": 3, "disagree": 0}, "mean_difference": -0.6, "mean_absolute_difference_as_percent_of_the_mean_size": 2.3, "mean_absolute_difference_in_changes_between_members_as_percent_of_their_mean_size": 29.5}}}, {"quantity": "the gap, in eV", "methods_and_checks": ["DFT in VASP at 0 K, in small ordered cells, from structures that the learned potential PET-MAD proposed. Each functional has its own relaxations, but for the hybrids and any G₀W₀, which are on the r²SCAN+rVV10 structures. Of the checks against measurements that bear on such cells, HSE06 passed 1 and missed none, as the members' records say."], "members": [{"member": "Al", "r²SCAN+rVV10": 3.84, "PBEsol": 3.42, "LDA": 3.41, "HSE06": 4.8, "dielectric-dependent hybrid": 5.18}, {"member": "Lu", "r²SCAN+rVV10": 5.07, "PBEsol": 4.47, "LDA": 4.41, "HSE06": 6.41, "dielectric-dependent hybrid": 6.81}, {"member": "Sc", "r²SCAN+rVV10": 4.42, "PBEsol": 3.87, "LDA": 3.83, "HSE06": 5.77, "dielectric-dependent hybrid": 5.98}], "agreement": {"margin": 0.02, "all methods": {"on_each_member's_sign": {"agree": 3, "disagree": 0}, "on_each_pair's_order": {"agree": 3, "disagree": 0}}, "PBEsol against r²SCAN+rVV10": {"on_each_member's_sign": {"agree": 3, "disagree": 0}, "on_each_pair's_order": {"agree": 3, "disagree": 0}, "mean_difference": -0.523, "mean_absolute_difference_as_percent_of_the_mean_size": 11.8, "mean_absolute_difference_in_changes_between_members_as_percent_of_their_mean_size": 14.6}, "LDA against r²SCAN+rVV10": {"on_each_member's_sign": {"agree": 3, "disagree": 0}, "on_each_pair's_order": {"agree": 3, "disagree": 0}, "mean_difference": -0.56, "mean_absolute_difference_as_percent_of_the_mean_size": 12.6, "mean_absolute_difference_in_changes_between_members_as_percent_of_their_mean_size": 18.7}, "HSE06 against r²SCAN+rVV10": {"on_each_member's_sign": {"agree": 3, "disagree": 0}, "on_each_pair's_order": {"agree": 3, "disagree": 0}, "mean_difference": 1.22, "mean_absolute_difference_as_percent_of_the_mean_size": 27.4, "mean_absolute_difference_in_changes_between_members_as_percent_of_their_mean_size": 31.7}, "dielectric-dependent hybrid against r²SCAN+rVV10": {"on_each_member's_sign": {"agree": 3, "disagree": 0}, "on_each_pair's_order": {"agree": 3, "disagree": 0}, "mean_difference": 1.55, "mean_absolute_difference_as_percent_of_the_mean_size": 34.8, "mean_absolute_difference_in_changes_between_members_as_percent_of_their_mean_size": 32.5}}}]}